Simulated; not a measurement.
{"material": "amorphous SiO₂/largely crystalline HfO₂ with an oxide layer of 50% Sn and 50% W, at 10.9×10¹⁴ cations/cm²", "family": "thinner and thicker dipole layers between amorphous silica and largely crystalline hafnia", "design": {"dopant": "W", "codopant": "Sn", "share": 50, "cations": 12}, "added_cations_1e14_per_cm2": {"Sn": 5.44, "W": 5.44}, "method": "Learned potentials made this structure. NEP89 quenched the two films, and PET-MAD relaxed them, and then, with every mass set to 25 u, melted the middle of the stack at 5000 K, held it at 3200 K for 4.5 ps, cooled it to 1400 K in 9 ps and then to 100 K, and relaxed it. r²SCAN at 500 eV (PAW, Γ point, dipole correction) then relaxed it for up to 12 steps, towards 0.12 eV/Å. Atoms tagged 0 stayed where the potentials put them, and those tagged 2 moved as one body. The undoped stacks' and crystalline oxides' values were calculated beforehand in the DFT code, with the same PAW files. A threshold shift is the vacuum step of a blank, which is the same stack with a layer of HfO₂, less this stack's. The blank's layer has as many cations as this one. What HSE06 adds to the blank is taken from a blank with eight. No cell was tested for whether bonds still join the silica to the hafnia.", "check_against_measurements": "At this dose the method failed its check. With La, Al and Y, mean shifts from the blank were 0.37 V off, where predicting no shift gives 0.29, though the three came out in the measured order. From the stack with no layer, which wasn't the check's zero, they were 0.20 V off. The measured values were interpolated or scaled from other doses, and the other elements and quantities are unchecked at this one. No measured shift was compared for Sn. No measured shift was compared for W.", "limits": "There is no silicon channel, gate metal or fixed charge, and the layer was put at the interface by hand. The potentials have no explicit long-range electrostatics. PET-MAD's energies favour large dipoles more than r²SCAN's do, so it probably exaggerates differences between layers. The slab's free faces can set its gap. The melt's height is fixed by an assumed volume for each oxide, which the added thickness mostly repeats.", "note": "This is one small glass. Its step scatters from glass to glass by 0.6 to 1.2 V, depending on the layer, so only the mean of many is a prediction. A state's shares are as the DFT code divides it among the atoms, and another division would give other shares.", "zero_of_the_shifts": "The blank only adds HfO₂ to HfO₂, which should shift nothing, yet its vacuum step lies 0.41 ± 0.05 V from that of the stack with no layer, for an unknown cause. So the zero of these shifts is unsure by about that much, and those from the blank were mostly more negative than the measured ones.", "threshold_shift_of_all_cells_V": {"mean": -0.424, "standard_error": 0.084, "cells": 115, "mean_from_the_stack_with_no_layer": -0.031}, "r2SCAN": {"vacuum_step_hafnia_less_silica_eV": -1.269, "slab_gap_eV": 2.587, "highest_filled_state_shares": {"O": 0.95, "Si": 0.0, "Hf": 0.04, "Sn": 0.0, "W": 0.0}, "lowest_empty_state_shares": {"O": 0.45, "Si": 0.01, "Hf": 0.02, "Sn": 0.14, "W": 0.38}, "threshold_shift_V": -0.802, "largest_force_left_eV_per_angstrom": 0.086, "dopants": {"Sn": {"effective_coordination_number": 5.23, "oxygen_bond_angstrom": 2.047, "share_of_its_oxygens_on_Si": 0.04, "share_of_its_oxygens_on_Hf": 0.59}, "W": {"effective_coordination_number": 4.25, "oxygen_bond_angstrom": 1.809, "share_of_its_oxygens_on_Si": 0.0, "share_of_its_oxygens_on_Hf": 0.62}}, "Si_O_Si_bridges": 47, "oxygens_on_one_Si": 2, "O_O_bonds": 0}, "structure_from_the_learned_potentials": {"cell_angstrom": [10.5, 10.5, 32.0], "elements": "O O O Si O O Si Si O O O O O O Si O O Si Si O O O Si O O Si Si Si Si O O O Si Si O O O O O O O O O Si O Si O O O O O O Si Si Si O Si O Si O Si O O Si O Si Si O O O O O O O Hf Hf O O O Hf O O O Hf O Hf Hf O O O O Hf O Hf O O Hf O Hf O Hf O O Hf O Hf O O O O O O Hf O O O O Hf Hf Hf O O O O O Hf O Hf O O O Hf Hf Hf O O Hf O Hf O O O O O O Sn Sn O O Sn O O O O Sn O O O O O O O O O O O O O W W O O W W O Sn O O O Sn O W O O W O", "tags": "010101000100110001111001111100000010100001110011001100111000000011110011212111122111122221111111211112222122122221112211222111121211211221221121111111111111111111111111111111111111111111", "positions_angstrom": [[1.491, 1.993, 8.834], [2.308, 4.383, 10.215], [9.067, 2.102, 5.328], [4.728, 9.268, 11.707], [9.126, 8.83, 7.486], [0.657, 4.212, 12.18], [10.117, 4.784, 8.21], [3.852, 3.66, 6.497], [1.049, 8.034, 7.552], [6.28, 9.29, 12.192], [8.272, 7.332, 5.485], [5.706, 0.946, 8.055], [7.482, 2.147, 9.748], [0.214, 10.184, 8.877], [5.2, 6.271, 7.112], [8.322, 10.027, 5.29], [3.523, 3.583, 8.057], [0.724, 0.897, 9.752], [2.207, 4.613, 11.829], [8.487, 7.9, 14.217], [5.742, 0.144, 16.959], [2.605, 4.09, 5.585], [10.39, 8.672, 8.488], [1.783, 0.236, 10.789], [9.45, 6.224, 11.788], [8.526, 2.086, 11.0], [7.564, 9.892, 11.392], [9.805, 4.687, 11.394], [1.323, 4.971, 5.959], [8.034, 4.657, 5.682], [4.728, 7.453, 6.106], [4.507, 6.543, 8.559], [7.152, 0.854, 8.806], [3.943, 8.838, 6.402], [2.387, 6.153, 12.23], [4.949, 4.838, 6.407], [10.051, 4.682, 9.79], [9.481, 3.463, 7.506], [6.614, 1.457, 5.609], [8.233, 0.871, 7.587], [0.058, 4.29, 5.22], [7.294, 10.064, 9.788], [2.039, 1.449, 12.979], [3.857, 7.893, 9.202], [1.112, 4.947, 7.587], [1.286, 8.006, 5.94], [10.005, 1.63, 10.514], [3.42, 2.204, 10.533], [4.82, 10.1, 5.975], [6.773, 6.34, 7.373], [8.665, 3.552, 11.692], [10.075, 7.73, 9.743], [9.26, 3.594, 5.889], [5.319, 1.043, 6.465], [2.683, 3.051, 9.34], [4.855, 8.677, 10.202], [2.886, 1.103, 11.619], [9.29, 6.03, 7.57], [9.034, 8.709, 5.861], [0.013, 8.662, 5.212], [8.076, 6.075, 6.489], [2.578, 8.879, 5.551], [1.52, 6.485, 5.462], [8.101, 0.973, 5.964], [2.521, 7.625, 10.078], [2.295, 7.651, 11.691], [9.873, 7.735, 11.35], [0.795, 8.178, 12.022], [3.565, 8.89, 7.981], [4.25, 2.17, 6.069], [4.244, 0.291, 11.9], [7.969, 0.878, 11.953], [6.904, 5.385, 26.082], [8.512, 7.307, 21.697], [4.192, 5.622, 26.182], [3.91, 5.491, 22.318], [10.042, 0.84, 20.296], [3.081, 9.708, 21.435], [0.584, 4.595, 16.462], [4.308, 1.72, 26.221], [8.216, 0.271, 26.224], [7.783, 5.205, 20.804], [7.676, 4.011, 23.06], [9.639, 8.691, 22.601], [5.857, 0.324, 22.865], [6.973, 7.313, 25.395], [1.41, 3.578, 24.613], [5.27, 7.335, 26.615], [10.49, 3.503, 26.201], [10.381, 8.688, 20.248], [1.876, 6.773, 18.766], [5.654, 1.684, 18.363], [5.167, 3.872, 22.375], [6.276, 8.504, 17.334], [8.417, 1.226, 23.842], [8.355, 3.648, 16.965], [9.566, 9.093, 26.017], [0.166, 7.144, 23.101], [9.234, 5.45, 22.444], [5.701, 6.859, 22.407], [1.534, 0.084, 20.726], [8.032, 8.071, 26.788], [8.319, 6.196, 24.251], [9.182, 5.122, 25.776], [5.699, 1.969, 24.788], [4.186, 8.492, 22.493], [2.722, 2.129, 25.14], [4.902, 5.41, 24.367], [7.606, 8.313, 19.065], [2.338, 5.035, 25.619], [2.987, 0.012, 26.381], [8.491, 9.026, 24.306], [6.394, 3.891, 24.634], [0.468, 10.29, 22.592], [3.006, 7.055, 23.362], [1.88, 2.325, 16.111], [10.265, 6.782, 26.261], [4.181, 8.949, 25.851], [6.736, 7.154, 20.745], [9.615, 1.558, 22.174], [4.639, 3.67, 26.696], [5.5, 0.03, 26.342], [8.027, 3.31, 25.68], [3.85, 7.123, 20.891], [9.247, 5.731, 18.44], [6.692, 3.594, 21.227], [10.054, 3.464, 21.871], [9.393, 1.814, 25.558], [2.232, 4.305, 22.884], [0.214, 0.365, 26.169], [6.306, 8.404, 15.294], [1.026, 1.207, 14.631], [6.836, 0.13, 24.716], [3.722, 6.378, 19.049], [1.79, 1.921, 21.262], [2.885, 7.363, 26.077], [1.695, 0.233, 24.648], [7.062, 6.537, 16.875], [1.302, 6.84, 24.87], [5.807, 8.784, 24.448], [0.372, 1.863, 24.02], [10.443, 4.966, 24.178], [0.844, 8.809, 24.984], [8.21, 9.97, 21.513], [6.964, 0.335, 14.538], [0.051, 6.828, 19.334], [1.428, 3.884, 20.994], [6.394, 5.773, 12.922], [6.615, 3.372, 19.049], [8.854, 9.911, 19.448], [10.055, 2.63, 14.725], [5.775, 9.095, 20.925], [5.875, 5.937, 19.347], [3.531, 8.419, 12.423], [6.89, 6.49, 14.79], [8.272, 9.397, 16.669], [5.665, 2.59, 13.894], [5.243, 1.514, 20.445], [4.578, 7.906, 18.018], [2.038, 10.056, 18.743], [3.577, 2.122, 18.311], [0.282, 5.621, 20.928], [8.733, 5.307, 14.775], [10.032, 0.228, 17.796], [1.551, 10.072, 15.778], [9.763, 10.434, 14.52], [3.332, 4.74, 17.533], [1.169, 3.386, 18.921], [6.411, 0.314, 21.181], [0.908, 9.679, 17.408], [3.917, 0.756, 14.957], [5.542, 2.62, 16.533], [9.581, 4.072, 15.733], [5.502, 1.332, 15.238], [8.778, 8.872, 11.67], [7.411, 5.087, 18.251], [3.35, 3.892, 12.724], [3.202, 4.722, 20.46], [7.128, 0.449, 19.217], [5.04, 4.473, 13.569], [0.146, 8.102, 17.477], [2.378, 3.266, 17.62], [3.343, 9.629, 24.071], [5.268, 5.328, 15.3], [8.234, 9.52, 14.927], [7.658, 1.855, 21.423]]}, "structure_after_r2SCAN": {"cell_angstrom": [10.5, 10.5, 32.0], "elements": "O O O Si O O Si Si O O O O O O Si O O Si Si O O O Si O O Si Si Si Si O O O Si Si O O O O O O O O O Si O Si O O O O O O Si Si Si O Si O Si O Si O O Si O Si Si O O O O O O O Hf Hf O O O Hf O O O Hf O Hf Hf O O O O Hf O Hf O O Hf O Hf O Hf O O Hf O Hf O O O O O O Hf O O O O Hf Hf Hf O O O O O Hf O Hf O O O Hf Hf Hf O O Hf O Hf O O O O O O Sn Sn O O Sn O O O O Sn O O O O O O O O O O O O O W W O O W W O Sn O O O Sn O W O O W O", "tags": "010101000100110001111001111100000010100001110011001100111000000011110011212111122111122221111111211112222122122221112211222111121211211221221121111111111111111111111111111111111111111111", "positions_angstrom": [[1.491, 1.993, 8.834], [2.358, 4.352, 10.238], [9.067, 2.102, 5.328], [4.799, 9.223, 11.681], [9.126, 8.83, 7.486], [0.723, 4.21, 12.194], [10.117, 4.784, 8.21], [3.852, 3.66, 6.497], [1.049, 8.034, 7.552], [6.347, 9.225, 12.168], [8.272, 7.332, 5.485], [5.706, 0.946, 8.055], [7.518, 2.138, 9.751], [0.212, 10.184, 8.871], [5.2, 6.271, 7.112], [8.322, 10.027, 5.29], [3.523, 3.583, 8.057], [0.758, 0.876, 9.751], [2.286, 4.58, 11.852], [8.671, 7.627, 14.121], [5.989, -0.072, 16.9], [2.605, 4.09, 5.585], [10.39, 8.672, 8.488], [1.852, 0.202, 10.744], [9.494, 6.198, 11.772], [8.57, 2.064, 10.999], [7.614, 9.872, 11.376], [9.864, 4.661, 11.398], [1.323, 4.971, 5.959], [8.034, 4.657, 5.682], [4.728, 7.453, 6.106], [4.507, 6.543, 8.559], [7.152, 0.854, 8.806], [3.943, 8.838, 6.402], [2.509, 6.117, 12.245], [4.949, 4.838, 6.407], [10.094, 4.654, 9.791], [9.481, 3.463, 7.506], [6.614, 1.457, 5.609], [8.233, 0.871, 7.587], [0.058, 4.29, 5.22], [7.32, 10.054, 9.777], [2.184, 1.37, 12.947], [3.867, 7.888, 9.198], [1.112, 4.947, 7.587], [1.286, 8.006, 5.94], [10.056, 1.597, 10.546], [3.483, 2.167, 10.474], [4.82, 10.1, 5.975], [6.773, 6.34, 7.373], [8.732, 3.521, 11.702], [10.105, 7.734, 9.752], [9.26, 3.594, 5.889], [5.319, 1.043, 6.465], [2.696, 3.036, 9.334], [4.906, 8.629, 10.182], [2.981, 1.054, 11.555], [9.29, 6.03, 7.57], [9.034, 8.709, 5.861], [0.013, 8.662, 5.212], [8.076, 6.075, 6.489], [2.578, 8.879, 5.551], [1.52, 6.485, 5.462], [8.101, 0.973, 5.964], [2.551, 7.608, 10.094], [2.358, 7.611, 11.71], [9.925, 7.712, 11.361], [0.852, 8.117, 12.045], [3.565, 8.89, 7.981], [4.25, 2.17, 6.069], [4.354, 0.261, 11.803], [8.002, 0.856, 11.942], [7.059, 5.229, 26.024], [8.636, 7.133, 21.641], [4.347, 5.466, 26.123], [4.091, 5.328, 22.267], [10.206, 0.67, 20.256], [3.232, 9.468, 21.361], [0.799, 4.428, 16.375], [4.464, 1.563, 26.163], [8.371, 0.114, 26.165], [8.008, 5.023, 20.655], [7.844, 3.877, 22.975], [9.775, 8.516, 22.539], [5.982, 0.158, 22.802], [7.128, 7.156, 25.337], [1.565, 3.422, 24.554], [5.425, 7.179, 26.556], [10.645, 3.346, 26.143], [10.54, 8.524, 20.226], [2.111, 6.7, 18.796], [5.864, 1.497, 18.276], [5.347, 3.714, 22.304], [6.493, 8.299, 17.266], [8.564, 1.075, 23.789], [8.611, 3.449, 17.022], [9.721, 8.936, 25.958], [0.316, 6.976, 23.03], [9.411, 5.294, 22.383], [5.92, 6.707, 22.428], [1.7, -0.099, 20.702], [8.188, 7.914, 26.73], [8.474, 6.039, 24.192], [9.337, 4.966, 25.717], [5.854, 1.812, 24.73], [4.38, 8.34, 22.469], [2.878, 1.972, 25.081], [5.057, 5.253, 24.308], [7.786, 8.14, 19.017], [2.493, 4.878, 25.56], [3.142, -0.145, 26.322], [8.646, 8.869, 24.248], [6.549, 3.734, 24.575], [0.616, 10.122, 22.549], [3.18, 6.906, 23.28], [2.082, 2.152, 16.036], [10.42, 6.626, 26.203], [4.336, 8.792, 25.793], [6.845, 6.987, 20.701], [9.77, 1.392, 22.132], [4.794, 3.513, 26.638], [5.655, -0.127, 26.283], [8.182, 3.153, 25.622], [4.19, 6.922, 20.824], [9.504, 5.595, 18.318], [6.877, 3.448, 21.164], [10.217, 3.292, 21.794], [9.548, 1.658, 25.5], [2.398, 4.15, 22.826], [0.369, 0.208, 26.11], [6.5, 8.16, 15.218], [1.185, 1.031, 14.584], [6.991, -0.027, 24.657], [3.936, 6.181, 18.974], [1.958, 1.739, 21.229], [3.04, 7.206, 26.019], [1.85, 0.076, 24.59], [7.258, 6.305, 16.856], [1.457, 6.683, 24.811], [5.962, 8.627, 24.39], [0.522, 1.712, 23.957], [10.597, 4.801, 24.113], [0.999, 8.652, 24.926], [8.37, 9.814, 21.469], [7.196, 0.113, 14.482], [0.264, 6.677, 19.294], [1.604, 3.704, 20.938], [6.525, 5.547, 12.9], [6.81, 3.166, 18.993], [9.023, 9.744, 19.424], [10.19, 2.396, 14.764], [5.95, 8.935, 20.867], [6.057, 5.701, 19.32], [3.586, 8.418, 12.418], [7.068, 6.241, 14.767], [8.514, 9.116, 16.55], [5.772, 2.365, 13.808], [5.37, 1.299, 20.356], [4.813, 7.702, 17.965], [2.162, 9.935, 18.7], [3.789, 1.952, 18.228], [0.46, 5.446, 20.864], [8.879, 5.057, 14.737], [10.147, 0.051, 17.744], [1.715, 9.932, 15.745], [9.97, 10.183, 14.41], [3.501, 4.582, 17.472], [1.367, 3.188, 18.853], [6.561, 0.161, 21.125], [1.049, 9.528, 17.365], [4.152, 0.443, 14.881], [5.762, 2.382, 16.439], [9.77, 3.88, 15.735], [5.714, 1.083, 15.149], [8.845, 8.874, 11.688], [7.669, 4.911, 18.299], [3.433, 3.824, 12.717], [3.355, 4.567, 20.406], [7.313, 0.281, 19.177], [5.172, 4.264, 13.552], [0.36, 7.922, 17.44], [2.577, 3.086, 17.552], [3.5, 9.479, 24.011], [5.438, 5.093, 15.284], [8.454, 9.256, 14.814], [7.794, 1.694, 21.383]]}, "run_times": ["melt and quench of 2 cells with the learned potential PET-MAD, 64 runs (186 atoms): 2,515 to 9,291 s each on 4 vCPUs (AMD EPYC, Intel Xeon).", "r²SCAN relaxation, 127 runs (186 atoms): 167 to 864 s each on 16 vCPUs (AMD EPYC, Intel Xeon).", "HSE06 single point, 4 runs (186 atoms): 613 to 890 s each on 16 vCPUs (AMD EPYC)."]}